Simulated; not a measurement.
{"formula": "MoS0.743Se1.257", "space_group": "R3m", "property": "random alloy", "of": {"alloy": "Mo(S1-xSex)2", "x": 0.629}, "method": {"name": "r²SCAN+rVV10 on a special quasirandom cell of 105 atoms, at 0 K and without the entropy of mixing; the gap is HSE06's without spin–orbit coupling, self-consistent on one k-point, plus what a dense mesh adds in the end members, and with degenerate band edges averaged", "program": "The DFT code, and icet 4.0 for the arrangement", "known_error": "In our tests on 150 semiconductors to which it gave 1 to 4 eV, HSE06 missed the measured gap by 0.3 eV on average, and was up to about 1 eV too narrow in ionic ones; in 15 alloys, mostly of tetrahedral semiconductors, its bowing was 0.2 eV off on average."}, "notes": ["A point with no name holds a band edge of an end member, and in the alloy may lie on a valley's slope.", "The gap with spin–orbit coupling is HSE06's, less the 0.02 eV that the coupling takes from the end members' gaps in r²SCAN+rVV10, in proportion.", "The distances are means over each shared site's 3 nearest atoms.", "S is spread evenly over 2 kinds of site, though real atoms may prefer one.", "The formation energy is relative to bcc Mo, trigonal Se and orthorhombic S₈.", "Our list of phases has no other structure of this formula, so none was compared.", "Coordinates of k are in the reciprocal axes of the conventional cell."], "structure": {"cell": {"a": 3.256, "c": 19.357}, "sites": [["Mo", "3a", 0, 0, 0], [{"S": 0.371, "Se": 0.629}, "3a", 0, 0, 0.2497], [{"S": 0.371, "Se": 0.629}, "3a", 0, 0, 0.417]], "relaxed_in": "r²SCAN+rVV10", "starting_structure": "one between the relaxed MoS2 and MoSe2, both begun in the structure of MoS2, which is a measured one from the Crystallography Open Database"}, "values": {"band_gap_eV": 1.45, "band_gap_with_spin_orbit_eV": 1.43, "gap_type": "indirect", "valence_top_at": "zone-boundary point k = (0, 0, 1.5)", "conduction_bottom_at": "near k = (0.18, 0.18, 0)", "least_direct_gap_eV": 1.99, "gaps_to_the_conduction_edge_at_other_points_eV": {"near k = (0.33, 0.34, 0.5)": 1.5, "near k = (0.33, 0.33, 0)": 1.51}, "bowing_at_this_x_eV": 0.0, "end_members_gaps_in_this_structure_eV": {"MoS2": 1.42, "MoSe2": 1.41}, "mixing_energy_meV_per_atom": 1.5, "interaction_parameter_eV_per_shared_site": 0.009, "formation_energy_eV_per_atom": -0.84, "density_g_per_cm3": 6.14, "volume_Å3_per_atom": 19.75, "volume_above_vegards_law_percent": 0.5, "mean_nearest_neighbour_distances_Å": {"Mo–S": 2.41, "Mo–Se": 2.53}}, "ground_state": {"method": "r²SCAN+rVV10", "program": "dft", "energy_above_hull_meV_per_atom": 3}, "notes_on_the_results": {"notes": ["The bowing is of the gap from zone-boundary point k = (0, 0, 1.5) to near k = (0.18, 0.18, 0), which is 1.50 eV in MoS2 and 1.41 in MoSe2.", "The structure is the supercell's average, in MoS2's symmetry, and the atoms lie up to 0.15 Å from its sites. A learned potential took the relaxation's first steps, and DFT finished it."]}, "run_times": {"this_property": ["r²SCAN+rVV10 single point, 4 runs (3 atoms): from 3 s (196 k-points, spin-polarised) to 9 s (280 k-points) on 4 vCPUs (AMD EPYC), summing to 26 s.", "r²SCAN+rVV10 relaxation, 5 runs (3 atoms): from 4 s to 11 s (both of those: 196 k-points, 8 steps) on 4 vCPUs (AMD EPYC), summing to 31 s.", "r²SCAN+rVV10 relaxation (105 atoms, 2×2×2 k-mesh, 6 steps): 2.5 min on 16 vCPUs (AMD EPYC).", "r²SCAN+rVV10 single point with band energies, 7 runs (3 atoms): from 3 s (196 k-points, bands at 38 k-points) to 6 s (35 k-points, bands at 4 k-points) on 4 vCPUs (AMD EPYC), summing to 33 s.", "r²SCAN+rVV10 single point with band energies (105 atoms, 1 k-point, bands at 10 k-points): 91 s on 16 vCPUs (AMD EPYC).", "The learned potential PET-MAD, first guess at the structure, which DFT may not use (3 atoms): 15 s on 4 vCPUs (AMD EPYC).", "The learned potential PET-MAD, relaxations of the shaken end members, with the choice of their supercell (105 atoms): 40 s on 4 vCPUs (AMD EPYC).", "HSE06 single point with band energies, 4 runs (3 atoms, bands at 4 k-points): from 10 s (35 k-points) to 15 s (256 k-points) on 16 vCPUs (AMD EPYC), summing to 48 s.", "icet and the learned potential PET-MAD, search for a special quasirandom structure, and its relaxation to start DFT from (105 atoms): 47 s on 4 vCPUs (AMD EPYC).", "r²SCAN+rVV10+SOC single point with band energies, 2 runs (3 atoms, 35 k-points, bands at 4 k-points): 6 s each on 4 vCPUs (AMD EPYC).", "HSE06 single point with unfolded bands (105 atoms, 1 k-point, bands at 4 k-points): 37 min on 32 vCPUs (AMD EPYC).", "Together these used 21 vCPU-hours.", "Its runs, timed or not, include those on its pure end members."]}}